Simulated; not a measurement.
{"formula": "NiGaCr4Se8", "space_group": "F-43m", "property": "surface energy and band edges", "of": {"face": "(1 1 1)", "terminations": ["Ga, with 4 Se at 0.82 Å beneath it as cut", "Cr, with Ni at 0.66 Å beneath it as cut"]}, "method": {"name": "r²SCAN on a slab, with HSE06 for the band edges that are marked so", "program": "dft", "known_error": "Magnets with a gap are untested, and on ten faces of other crystals ionisation energies were on average 0.8 eV too low in r²SCAN and 0.4 eV off in HSE06, and up to 1.7 and 1.1 too low."}, "notes": ["The slab was started in the crystal's magnetic order, and no other was tried at the face.", "The band edges given are the crystal's own.", "The surface stress is rough: in our test on one face of a metal, it went from 0.8 to 1.9 N/m with the mesh and the thickness.", "The moments are sizes, for each element's outermost atoms, however deep those lie. Each is within a sphere whose radius is about 0.4 of its atom's shortest bond, so a change in that bond at the face changes the value by that alone.", "The cut breaks 6.3 Cr–Se (2.55 to 2.59 Å), 2.1 Ga–Se (2.43 Å) and 2.1 Ni–Se (2.36 Å) bonds per nm², for the two new faces together.", "The slab's two sides differ, so its energy and stress are their means, and any pair of numbers is in the order of the terminations.", "The slab's atoms weren't shaken in DFT, so any distortion that orders the orbitals at the face may have been missed. In our tests with a U on six faces whose ions have a choice of orbitals, shaking lowered two surface energies, by 12 and 23%.", "The slab is bare and stoichiometric. A learned potential (PET-OMat) chose its cut and starting positions, from which r²SCAN relaxed it, with its middle held. A reconstruction may have been missed.", "The remaining notes are on the crystal's structure and ground state.", "r²SCAN's large moments can open a gap in a chalcogenide or pnictide of Fe, Co or Ni that is really a metal, as FeSe is, though a real gap may also be over twice as wide.", "r²SCAN can choose the wrong magnetic order, or give one to a crystal that really has none."], "caution": "Some of these results are doubtful; see the notes after them.", "values": {"mean_surface_energy_J_per_m2": 0.65, "ionisation_energy_eV": [5.95, 3.97], "electron_affinity_eV": [5.6, 3.62], "ionisation_energy_hse06_eV": [6.38, 4.37], "electron_affinity_hse06_eV": [5.54, 3.53], "work_function_eV": [5.9, 3.92], "mean_tensile_surface_stress_averaged_over_directions_N_per_m": -0.2, "outer_atoms_move_out_from_slab_middle_A": [{"Ga": -1.11}, {"Cr": -0.22}], "moment_within_spheres_of_topmost_atoms_μB": [{"Cr": 2.85, "Ni": 1.16}, {"Cr": 3.47, "Ni": 0.86}], "their_moment_within_spheres_in_the_crystal_μB": [{"Cr": 2.89, "Ni": 0.94}, {"Cr": 2.89, "Ni": 0.94}]}, "structure": {"cell": {"a": 10.452}, "sites": [["Ni", "4a", 0, 0, 0], ["Ga", "4c", 0.25, 0.25, 0.25], ["Cr", "16e", 0.6301, 0.6301, 0.6301], ["Se", "16e", 0.3843, 0.3843, 0.3843], ["Se", "16e", 0.8699, 0.8699, 0.8699]], "relaxed_in": "r²SCAN", "starting_structure": "a guess, made by putting other elements into another crystal's structure, and relaxing or resizing it with learned potentials", "slab": {"atoms": 84, "thickness_A": 18.1, "surface_cell": {"a": 7.45, "b": 12.69, "gamma": 90.0}}}, "ground_state": {"method": "r²SCAN", "program": "dft", "energy_above_hull_meV_per_atom": 1, "magnetic_order": "antiferromagnetic"}, "notes_on_the_results": {"notes": ["Those differ slightly, which adds to the error of any difference between the runs, and can by itself fail a check.", "Relaxing moves Ga atoms by up to 1.1 Å, so the values are of a face that has rearranged, and may no longer end as it was cut.", "The slab has next to no gap. That may be because its faces have states of their own or charge passes between them, but also because its d or f electrons have filled other orbitals than in the crystal, so all its values are doubtful.", "HSE06 was run on a mesh that is coarse for a slab with no gap, so its band edges are less sure.", "Another cut of this face gives 0.69 J/m², as the mean of its two sides.", "The remaining notes are on the crystal's structure and ground state.", "In its magnetic order, a distortion strains the crystal by up to 1.8% and shifts atoms by up to 0.07 Å, which is averaged out in the structure that is given."]}, "run_times": {"this_property": ["The learned potential PET-OMat, first guess at the structure, which DFT may not use (28 atoms): 8 s on 4 vCPUs (Intel Xeon).", "The learned potential PET-OMat, screening and relaxations of candidate slabs, 5 runs: from 9 s (at most 96 atoms) to 3.4 min (at most 96 atoms, 5 faces) on 16 vCPUs, summing to 10 min.", "r²SCAN single point, 28 runs (spin-polarised): from 39 s (28 atoms, 4×4×4 k-mesh) to 20 min (168 atoms, 6 k-points, cell with vacuum) on 16 vCPUs, summing to 2.6 h.", "r²SCAN single point (28 atoms, 9 k-points, spin-polarised, cell with vacuum): 3.8 min on 4 vCPUs (Intel Xeon).", "r²SCAN single point (168 atoms, 20 k-points, spin-polarised, cell with vacuum): 44 min on 32 vCPUs (Intel Xeon).", "r²SCAN relaxation in a fixed cell, 12 runs (spin-polarised, cell with vacuum): from 31 s (28 atoms, 9 k-points, 6 steps) to 21 min (84 atoms, 15 k-points, 6 steps) on 16 vCPUs, summing to 94 min.", "r²SCAN relaxation in a fixed cell, 2 runs (168 atoms, spin-polarised, cell with vacuum): 22 min (4 k-points, 12 steps) and 28 min (9 k-points, 6 steps) on 32 vCPUs (Intel Xeon).", "HSE06 single point with band energies, 2 runs (28 atoms, 18 k-points, bands at 4 k-points, spin-polarised): 1.8 to 2.3 min each on 32 vCPUs (Intel Xeon).", "PBEsol+U single point, 6 runs (28 atoms, 4 k-points, spin-polarised): 11 to 19 s each on 4 vCPUs (AMD EPYC), summing to 99 s.", "PBEsol+U search for the lowest filling of the orbitals (28 atoms, 4 k-points, spin-polarised, light settings): 80 s on 16 vCPUs (AMD EPYC).", "r²SCAN single point with band energies (28 atoms, 18 k-points, bands at 1 k-point, spin-polarised): 2.7 min on 4 vCPUs (Intel Xeon).", "r²SCAN single point with band energies, 2 runs (spin-polarised): 20 s (28 atoms, 32 k-points, bands at 1 k-point) and 18 min (84 atoms, 40 k-points, bands at 14 k-points, cell with vacuum) on 16 vCPUs (Intel Xeon).", "HSE06 single point, 3 runs (spin-polarised, cell with vacuum): from 3.4 min (28 atoms, 9 k-points) to 51 min (56 atoms, 6 k-points) on 16 vCPUs, summing to 86 min.", "HSE06 single point (56 atoms, 6 k-points, spin-polarised, cell with vacuum): 24 min on 32 vCPUs (Intel Xeon).", "r²SCAN relaxation in a fixed cell (56 atoms, 6 k-points, spin-polarised, cell with vacuum, 7 steps): 94 min on 16 vCPUs (Intel Xeon).", "r²SCAN single point, out of memory (168 atoms, 20 k-points, spin-polarised, cell with vacuum): 45 s on 16 vCPUs (Intel Xeon).", "Together these used 189 vCPU-hours.", "These runs were for 5 cuts of its faces together."]}}